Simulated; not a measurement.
{"title": "Be in place of Ga, by its depth in GaAs(001)-β2(2×4)", "sort": "surface segregation", "process": "epitaxy on GaAs from the vapour, or its doping, pretreatment or contamination", "equation": "Be (deep) + Ga (shallow) → Be (shallow) + Ga (deep)", "surface": "GaAs(001)-β2(2×4): two As dimers on top and one in a trench. It is clean.", "series": [{"series": "surface segregation, as the dopant changes (its sublattice: cation sites; crystal: GaAs; face: (001)-β2(2×4); cover: none)", "what_changes": "the dopant", "here": "Be"}, {"series": "surface segregation, as the face changes (dopant: Be; its sublattice: cation sites; crystal: GaAs; cover: none)", "what_changes": "the face", "here": "(001)-β2(2×4)"}], "method": {"slab": "The slab has 11 atomic layers, and was built at the bulk's r²SCAN+rVV10 lattice constants. Its lowest two layers are held, as is the underside's ending of H on three dangling bonds in four. The top's reconstruction and cover were chosen, and weren't tested against others. The dopant was relaxed from the lattice's sites. No other form, such as an interstitial, was searched for. For this record DFT relaxed all but the 56 held atoms of the slab's 188 (BeGa₇₅As₈₈H₂₄), in a periodic cell of 15.97 by 15.97 Å at 90° (2.55 nm²) that is 27.5 Å high.", "dft": "Plane-wave PAW DFT in our DFT code, with a cutoff of 510 eV (around which the plane waves fade out), the single k-point (0.25, 0.25), Gaussian smearing of 0.02 eV and a dipole correction. Structures were converged on r²SCAN+rVV10's own forces, to 0.03 eV/Å unless a doubt says otherwise, by our optimiser, in which a learned potential only chooses the next point. Each energy is then a single point with a search for lower electronic states, magnetic ones included. The values in HSE06-D3(BJ), rev-vdW-DF2 and RPBE are such single points on r²SCAN+rVV10's structures, and not those methods' own minima or saddles. RPBE has no dispersion term, so can put a state that dispersion binds, as it does a large adsorbed molecule, far too high.", "search": "Each slab was relaxed by DFT from the built lattice, with no search for rebuilt forms, so a lower form may exist.", "warnings": "The optimiser's points go through the program's interface for dynamics, which can warn of a trajectory's energy whenever the search jumps to an unrelated structure. A real change of electronic state at a given structure shows against its single point, and is then listed as a doubt."}, "known_errors": ["This sort of step missed our check against measurements. Against 6 measured segregation enthalpies on Si(001) and Ge(001), r²SCAN+rVV10 was off by 0.29 eV on average (53% of their mean size), and too low in 4. On the same structures the error was 0.30 eV (53%) in HSE06-D3(BJ), 0.26 eV (47%) in rev-vdW-DF2, 0.28 eV (51%) in RPBE. Of 9 differences over 0.3 eV between those cases, r²SCAN+rVV10 had the right sign in 8, and was off by 0.39 eV (72%) on average. The references are all one laboratory's, from growth that may not have reached equilibrium, and no compound was checked.", "On our structures, mostly of non-metals, VASP's single points repeated 133 of r²SCAN+rVV10's barriers to 0.008 eV on average (1% of their mean size), and 159 reaction energies to 0.012 eV (1%). A finer k-mesh moved such values by under 0.01 eV on average (under 1%), and by 0.17 eV at most.", "Segregation energies can depend more on the k-mesh than that average, where the dopant gives a carrier. A dopant can also give its carrier to the surface's own states, and its energy then needn't have levelled off by the deep reference's layer.", "Energies are electronic ones, extrapolated to no smearing, with no zero-point, thermal or entropy terms and no spin–orbit coupling. They hold for this slab and coverage, and the slab's size wasn't varied for this case."], "doubts": ["Some of these results are doubtful; see the notes after them."], "values": [{"quantity": "segregation energy to the second atomic layer (a fourfold site)", "definition": "The neutral slab's energy with the Be atom there, less that with it in the sixth atomic layer, so it's negative where the shallower site is favoured. There is one Be atom to 255 Å² of the face, so neither state is the dilute bulk's. Where a layer has several such sites, the lowest counts. A state whose carrier was spread out was also relaxed from the structure and moments of one in which it's trapped.", "eV": {"r²SCAN+rVV10": 0.43, "HSE06-D3(BJ)": 0.25, "rev-vdW-DF2": 0.57, "RPBE": 0.55}, "agreement": "The slab's 3 methods with dispersion agree on the sign, and span 0.32 eV, or 74% of r²SCAN+rVV10's value. RPBE, without dispersion, has the same sign as r²SCAN+rVV10."}, {"quantity": "segregation energy to the second atomic layer (a threefold site)", "definition": "As for the value before, at this site.", "eV": {"r²SCAN+rVV10": 0.0, "HSE06-D3(BJ)": -0.16, "rev-vdW-DF2": 0.27, "RPBE": 0.24}, "agreement": "The slab's 3 methods with dispersion disagree on the sign, and span 0.43 eV."}, {"quantity": "segregation energy to the fourth atomic layer", "definition": "As for the value before, at this site.", "eV": {"r²SCAN+rVV10": -0.03, "HSE06-D3(BJ)": -0.23, "rev-vdW-DF2": 0.17, "RPBE": 0.1}, "agreement": "The slab's 3 methods with dispersion disagree on the sign, and span 0.40 eV."}], "notes": ["HSE06-D3(BJ)'s values are less sure, since the program warned of the state “Be in the sixth atomic layer” (gap may close)."], "states": {"about": "All of these are r²SCAN+rVV10's, unless a key names another method. An atom's number is its place in the cell, and a bonded neighbour is any atom within about 1.3 times the sum of the covalent radii, which at a saddle can be a mere contact. Bader's charges are left out where their basins were doubtful, and on a slab with covalent bonds between like atoms, where their signs can mislead. Löwdin's are on another scale, and are too positive by the electrons that their orbitals miss, as their mean shows. Atoms' moments are Hirshfeld's. A slab's gap and edges are those of the whole thin slab at its k-points, surface states and underside included, so they aren't the material's own. Those points omit Γ, so they can overstate even the slab's gap, and serve only to compare states. The dipole is the whole cell's, and is positive where its positive end is on top.", "each": [{"state": "Be in the second atomic layer (a fourfold site)", "formula": "BeGa₇₅As₈₈H₂₄", "forms_relaxed_by_dft": 2, "bonded_neighbours_Å": {"Be13": "As30 2.28, As3 2.30, As26 2.34, As4 2.35"}, "loewdin_charges_e": {"Be13": 1.35, "mean of all atoms": 0.03}, "moments_muB": {"cell": 1.0, "As4": 0.45, "As30": 0.14}, "gap_eV": {"r²SCAN+rVV10": 0.24, "HSE06-D3(BJ)": 0.6}, "band_edges_from_the_vacuum_eV": {"r²SCAN+rVV10": {"highest_filled": -5.36, "lowest_empty": -5.11}, "HSE06-D3(BJ)": {"highest_filled": -5.54, "lowest_empty": -4.94}}, "dipole_e_Å": -0.8, "positions_Å": "As3 4.17 6.69 21.12; As4 7.78 6.80 20.83; Be13 5.85 6.16 19.64; As26 6.04 4.09 18.57; As30 6.08 7.90 18.18"}, {"state": "Be in the second atomic layer (a threefold site)", "formula": "BeGa₇₅As₈₈H₂₄", "forms_relaxed_by_dft": 2, "bonded_neighbours_Å": {"Be14": "As31 2.19, As4 2.22, As27 2.23"}, "loewdin_charges_e": {"Be14": 1.34, "mean of all atoms": 0.03}, "moments_muB": {"cell": 1.0, "As4": 0.56}, "gap_eV": {"r²SCAN+rVV10": 0.28, "HSE06-D3(BJ)": 0.66}, "band_edges_from_the_vacuum_eV": {"r²SCAN+rVV10": {"highest_filled": -5.3, "lowest_empty": -5.01}, "HSE06-D3(BJ)": {"highest_filled": -5.48, "lowest_empty": -4.82}}, "dipole_e_Å": -0.72, "positions_Å": "As4 8.12 6.78 20.72; Be14 9.66 6.09 19.28; As27 10.07 4.07 18.45; As31 10.17 7.89 18.14"}, {"state": "Be in the fourth atomic layer", "formula": "BeGa₇₅As₈₈H₂₄", "forms_relaxed_by_dft": 4, "bonded_neighbours_Å": {"Be48": "As31 2.24, As64 2.25, As60 2.28, As32 2.30"}, "loewdin_charges_e": {"Be48": 1.36, "mean of all atoms": 0.03}, "moments_muB": {"cell": 1.0, "As32": 0.57}, "gap_eV": {"r²SCAN+rVV10": 0.58, "HSE06-D3(BJ)": 0.99}, "band_edges_from_the_vacuum_eV": {"r²SCAN+rVV10": {"highest_filled": -5.33, "lowest_empty": -4.75}, "HSE06-D3(BJ)": {"highest_filled": -5.53, "lowest_empty": -4.54}}, "dipole_e_Å": -0.76, "positions_Å": "As31 10.21 8.01 18.03; As32 13.89 8.78 17.95; Be48 12.05 8.07 16.75; As60 12.12 6.07 15.67; As64 12.01 9.90 15.45"}, {"state": "Be in the sixth atomic layer", "formula": "BeGa₇₅As₈₈H₂₄", "forms_relaxed_by_dft": 6, "bonded_neighbours_Å": {"Be79": "As64 2.24, As99 2.26, As63 2.28, As95 2.28"}, "loewdin_charges_e": {"Be79": 1.37, "mean of all atoms": 0.03}, "moments_muB": {"cell": 1.0}, "gap_eV": {"r²SCAN+rVV10": 0.03, "HSE06-D3(BJ)": 0.08}, "dipole_e_Å": -1.17, "positions_Å": "As63 8.18 10.05 15.32; As64 11.86 10.02 15.25; Be79 10.02 10.00 13.98; As95 10.04 8.09 12.73; As99 10.08 11.87 12.71"}]}, "notes_on_the_results": {"doubts": ["In the deep reference the dopant's carrier is spread out, while with the dopant in some shallower sites it's trapped on one other atom. Those values include that trapping, which a hybrid tends to favour.", "In at least one state a carrier lies partly on the slab's held underside, so the energies may differ from a thick crystal's."]}, "run_times": ["r²SCAN+rVV10 relaxation in our DFT code, with the learned potential PET-MAD choosing the steps, 14 runs (188 atoms): 984 to 3,864 s each on 32 vCPUs (AMD EPYC).", "r²SCAN+rVV10 single point in our DFT code, with a search for lower electronic states, 14 runs (188 atoms): 326 to 1,147 s each on 32 vCPUs (AMD EPYC, AMD EPYC 9755, Intel Xeon).", "rev-vdW-DF2 single point in our DFT code, with a search for lower electronic states, 4 runs (188 atoms): 229 to 977 s each on 32 vCPUs (AMD EPYC, Intel Xeon).", "RPBE single point in our DFT code, with a search for lower electronic states, 4 runs (188 atoms): 265 to 508 s each on 32 vCPUs (AMD EPYC).", "HSE06-D3(BJ) single point in our DFT code, with a search for lower electronic states, 4 runs (188 atoms): 56 to 70 s each on one H100."]}